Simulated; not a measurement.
{"material": "amorphous Be₂Nd₂O₅ on GaN", "family": "amorphous insulators on GaN and silicon carbide", "design": {"channel": "GaN", "host": "Be", "guest": "Nd", "share": 0.5, "nitrogen": 0}, "what": "one periodic stack of amorphous Be₂Nd₂O₅ and GaN(0001), with two interfaces", "formula": "Be26Ga120Nd26H18N120O74", "method": "Quenched from the melt with the learned potential PET-MAD, and partly relaxed in r²SCAN (our DFT code) with the channel's inner planes held. The barriers use this stack's line-up, HSE06 edges for the channel, and dielectric-dependent PBE0 edges for the vibrating glass. The channel is two mirrored halves, whose backs are capped with hydrogen and face each other across a gap.", "check_against_measurements": {"summary": "Barriers for holes were compared with 18 photoemission values from three groups, mostly of simple oxides on GaN. A change of insulator within one group's values was 0.63 eV off, against 1.03 eV for predicting no change, but among the metal oxides alone it was hardly better than predicting no change. Barriers for electrons failed the same check (1.6 eV off, no better than no change), and oxynitrides, the interface's own dipole and the other properties are unchecked.", "properties": {"barrier for holes": {"bar": "missed, with an error in a change of 0.63 eV, where 0.5 was allowed and predicting no change gives 1.03", "least_change_taken_as_resolved": "0.65 eV"}}, "failed": {"barrier for electrons": "an error in a change of 1.63 eV, against a bar of 0.50 and 1.60 for predicting no change"}}, "known_limit": "Against 12 measured cases on GaN and SiC, ten of this method's conduction edges were within about 0.8 eV, as often high as low. MgO's was about 3 eV too low, and that of an oxide of Al and Ti 1.5 eV too high. So a change in the barrier for electrons between insulators was no better than predicting none. Where our DFT code holds a lanthanide's 4f shell in the core, it uses pslibrary's PAW files with an added f projector. That projector was set by agreement with VASP, so a repeat in VASP isn't wholly independent.", "caveats": ["The learned potential treated Nd as La. DFT has Nd with its 4f shell in the core, so the edges leave out any 4f levels.", "By our own rule, a cell is partly crystallised if its cations' strongest Bragg peak is over half a perfect crystal's. Glassy ones have 0.15 to 0.4 of it, and some lie between.", "The hybrid's gaps of these glasses can miss those of real films by about 2 eV either way. Silica's is 9.9 eV against a measured 8.9 (Afanas'ev and Stesmans, 2000), and MgO's barriers on GaN are 2.3 eV for holes and 0.1 for electrons, against a measured 1.2 and 2.8 (Supardan and colleagues, 2019)."], "quench_ps": 13.8, "partly_crystallised": false, "strongest_bragg_peak_of_the_cations": 0.199, "barriers_ev": {"electrons": 1.538, "holes": 1.171}, "r2scan_gap_at_one_k_point_ev": 2.163, "largest_force_left_ev_angstrom": 0.118, "structure_from_learned_potential": {"lattice_angstrom": [[9.567, 5.524, 0.0], [-9.567, 5.524, 0.0], [0.0, 0.0, 46.753]], "sites_fractional": [["Ga", 0.9969, 0.4984, 0.5983], ["Ga", 0.1631, 0.8304, 0.6002], ["Ga", 0.9969, 0.0016, 0.6006], ["Ga", 0.1688, 0.3327, 0.5929], ["Ga", 0.3304, 0.6688, 0.6052], ["Ga", 0.3361, 0.1687, 0.5984], ["Ga", 0.5066, 0.499, 0.6012], ["Ga", 0.6699, 0.826, 0.6021], ["Ga", 0.5002, 0.0027, 0.6008], ["Ga", 0.6678, 0.3334, 0.5973], ["Ga", 0.8342, 0.6614, 0.5983], ["Ga", 0.8332, 0.1622, 0.6013], ["N", 0.1677, 0.6646, 0.5869], ["N", 0.3308, 0.9984, 0.5864], ["N", 0.1656, 0.1642, 0.5857], ["N", 0.3372, 0.5032, 0.5892], ["N", 0.5006, 0.831, 0.5894], ["N", 0.5013, 0.3344, 0.5846], ["N", 0.6673, 0.6629, 0.5855], ["N", 0.8294, 0.996, 0.5866], ["N", 0.6701, 0.1658, 0.5864], ["N", 0.8336, 0.4981, 0.5837], ["N", 0.9982, 0.8351, 0.5868], ["N", 0.9998, 0.3298, 0.5864], ["Ga", 0.1678, 0.6668, 0.545], ["Ga", 0.3332, 0.9994, 0.5447], ["Ga", 0.1663, 0.1644, 0.5435], ["Ga", 0.3365, 0.5034, 0.5448], ["Ga", 0.5004, 0.8329, 0.5462], ["Ga", 0.5005, 0.3342, 0.5438], ["Ga", 0.6669, 0.6666, 0.5444], ["Ga", 0.8322, 0.9989, 0.545], ["Ga", 0.667, 0.1661, 0.5446], ["Ga", 0.833, 0.5001, 0.5432], ["Ga", 0.9998, 0.8336, 0.5448], ["Ga", 0.9978, 0.3324, 0.5438], ["N", 0.0, 0.5, 0.5309], ["N", 0.1667, 0.8333, 0.5309], ["N", 0.0, 0.0, 0.5309], ["N", 0.1667, 0.3333, 0.5309], ["N", 0.3333, 0.6667, 0.5309], ["N", 0.3333, 0.1667, 0.5309], ["N", 0.5, 0.5, 0.5309], ["N", 0.6667, 0.8333, 0.5309], ["N", 0.5, 0.0, 0.5309], ["N", 0.6667, 0.3333, 0.5309], ["N", 0.8333, 0.6667, 0.5309], ["N", 0.8333, 0.1667, 0.5309], ["Ga", 0.0, 0.5, 0.489], ["Ga", 0.1667, 0.8333, 0.489], ["Ga", 0.0, 0.0, 0.489], ["Ga", 0.1667, 0.3333, 0.489], ["Ga", 0.3333, 0.6667, 0.489], ["Ga", 0.3333, 0.1667, 0.489], ["Ga", 0.5, 0.5, 0.489], ["Ga", 0.6667, 0.8333, 0.489], ["Ga", 0.5, 0.0, 0.489], ["Ga", 0.6667, 0.3333, 0.489], ["Ga", 0.8333, 0.6667, 0.489], ["Ga", 0.8333, 0.1667, 0.489], ["N", 0.1667, 0.6667, 0.4753], ["N", 0.3333, 1.0, 0.4753], ["N", 0.1667, 0.1667, 0.4753], ["N", 0.3333, 0.5, 0.4753], ["N", 0.5, 0.8333, 0.4753], ["N", 0.5, 0.3333, 0.4753], ["N", 0.6667, 0.6667, 0.4753], ["N", 0.8333, 1.0, 0.4753], ["N", 0.6667, 0.1667, 0.4753], ["N", 0.8333, 0.5, 0.4753], ["N", 0.0, 0.8333, 0.4753], ["N", 1.0, 0.3333, 0.4753], ["Ga", 0.1667, 0.6667, 0.4335], ["Ga", 0.3333, 1.0, 0.4335], ["Ga", 0.1667, 0.1667, 0.4335], ["Ga", 0.3333, 0.5, 0.4335], ["Ga", 0.5, 0.8333, 0.4335], ["Ga", 0.5, 0.3333, 0.4335], ["Ga", 0.6667, 0.6667, 0.4335], ["Ga", 0.8333, 1.0, 0.4335], ["Ga", 0.6667, 0.1667, 0.4335], ["Ga", 0.8333, 0.5, 0.4335], ["Ga", 0.0, 0.8333, 0.4335], ["Ga", 1.0, 0.3333, 0.4335], ["N", 0.0, 0.5, 0.4198], ["N", 0.1667, 0.8333, 0.4198], ["N", 0.0, 0.0, 0.4198], ["N", 0.1667, 0.3333, 0.4198], ["N", 0.3333, 0.6667, 0.4198], ["N", 0.3333, 0.1667, 0.4198], ["N", 0.5, 0.5, 0.4198], ["N", 0.6667, 0.8333, 0.4198], ["N", 0.5, 0.0, 0.4198], ["N", 0.6667, 0.3333, 0.4198], ["N", 0.8333, 0.6667, 0.4198], ["N", 0.8333, 0.1667, 0.4198], ["Ga", 0.0, 0.5, 0.3779], ["Ga", 0.1667, 0.8333, 0.3779], ["Ga", 0.0, 0.0, 0.3779], ["Ga", 0.1667, 0.3333, 0.3779], ["Ga", 0.3333, 0.6667, 0.3779], ["Ga", 0.3333, 0.1667, 0.3779], ["Ga", 0.5, 0.5, 0.3779], ["Ga", 0.6667, 0.8333, 0.3779], ["Ga", 0.5, 0.0, 0.3779], ["Ga", 0.6667, 0.3333, 0.3779], ["Ga", 0.8333, 0.6667, 0.3779], ["Ga", 0.8333, 0.1667, 0.3779], ["N", 0.1667, 0.6667, 0.3642], ["N", 0.3333, 1.0, 0.3642], ["N", 0.1667, 0.1667, 0.3642], ["N", 0.3333, 0.5, 0.3642], ["N", 0.5, 0.8333, 0.3642], ["N", 0.5, 0.3333, 0.3642], ["N", 0.6667, 0.6667, 0.3642], ["N", 0.8333, 1.0, 0.3642], ["N", 0.6667, 0.1667, 0.3642], ["N", 0.8333, 0.5, 0.3642], ["N", 0.0, 0.8333, 0.3642], ["N", 1.0, 0.3333, 0.3642], ["H", 0.3333, 1.0, 0.3424], ["H", 0.1667, 0.1667, 0.3424], ["H", 0.3333, 0.5, 0.3424], ["H", 0.5, 0.8333, 0.3424], ["H", 0.6667, 0.6667, 0.3424], ["H", 0.6667, 0.1667, 0.3424], ["H", 0.8333, 0.5, 0.3424], ["H", 0.0, 0.8333, 0.3424], ["H", 1.0, 0.3333, 0.3424], ["Ga", 0.995, 0.4928, 0.9986], ["Ga", 0.1649, 0.8363, 0.0023], ["Ga", 0.9992, 0.992, 0.9993], ["Ga", 0.1654, 0.3279, 0.9963], ["Ga", 0.3337, 0.6669, 0.003], ["Ga", 0.3359, 0.1655, 0.0008], ["Ga", 0.5032, 0.4912, 0.9985], ["Ga", 0.6523, 0.8225, 0.0], ["Ga", 0.5002, 0.9994, 0.999], ["Ga", 0.6666, 0.3313, 0.0016], ["Ga", 0.8327, 0.6661, 0.0012], ["Ga", 0.8319, 0.1566, 0.9991], ["N", 0.1621, 0.6629, 0.0139], ["N", 0.3344, 0.9987, 0.0139], ["N", 0.1644, 0.1629, 0.0124], ["N", 0.3337, 0.4954, 0.0114], ["N", 0.4966, 0.8338, 0.0155], ["N", 0.5001, 0.3299, 0.0152], ["N", 0.662, 0.6609, 0.0135], ["N", 0.8291, 0.9881, 0.0125], ["N", 0.6683, 0.1638, 0.0134], ["N", 0.8339, 0.4985, 0.0137], ["N", 0.9985, 0.8312, 0.0154], ["N", 0.9995, 0.3279, 0.0119], ["Ga", 0.1654, 0.6659, 0.0557], ["Ga", 0.3343, 0.0001, 0.0557], ["Ga", 0.1662, 0.1664, 0.0548], ["Ga", 0.3335, 0.4983, 0.0547], ["Ga", 0.5002, 0.8343, 0.0564], ["Ga", 0.5002, 0.3334, 0.0561], ["Ga", 0.6657, 0.6658, 0.0553], ["Ga", 0.8329, 0.9982, 0.0549], ["Ga", 0.6669, 0.1659, 0.0552], ["Ga", 0.834, 0.5, 0.0555], ["Ga", 0.9997, 0.8335, 0.0564], ["Ga", 0.0003, 0.3328, 0.0545], ["N", 0.0, 0.5, 0.0692], ["N", 0.1667, 0.8333, 0.0692], ["N", 0.0, 0.0, 0.0692], ["N", 0.1667, 0.3333, 0.0692], ["N", 0.3333, 0.6667, 0.0692], ["N", 0.3333, 0.1667, 0.0692], ["N", 0.5, 0.5, 0.0692], ["N", 0.6667, 0.8333, 0.0692], ["N", 0.5, 0.0, 0.0692], ["N", 0.6667, 0.3333, 0.0692], ["N", 0.8333, 0.6667, 0.0692], ["N", 0.8333, 0.1667, 0.0692], ["Ga", 0.0, 0.5, 0.1111], ["Ga", 0.1667, 0.8333, 0.1111], ["Ga", 0.0, 0.0, 0.1111], ["Ga", 0.1667, 0.3333, 0.1111], ["Ga", 0.3333, 0.6667, 0.1111], ["Ga", 0.3333, 0.1667, 0.1111], ["Ga", 0.5, 0.5, 0.1111], ["Ga", 0.6667, 0.8333, 0.1111], ["Ga", 0.5, 0.0, 0.1111], ["Ga", 0.6667, 0.3333, 0.1111], ["Ga", 0.8333, 0.6667, 0.1111], ["Ga", 0.8333, 0.1667, 0.1111], ["N", 0.1667, 0.6667, 0.1248], ["N", 0.3333, 1.0, 0.1248], ["N", 0.1667, 0.1667, 0.1248], ["N", 0.3333, 0.5, 0.1248], ["N", 0.5, 0.8333, 0.1248], ["N", 0.5, 0.3333, 0.1248], ["N", 0.6667, 0.6667, 0.1248], ["N", 0.8333, 1.0, 0.1248], ["N", 0.6667, 0.1667, 0.1248], ["N", 0.8333, 0.5, 0.1248], ["N", 0.0, 0.8333, 0.1248], ["N", 1.0, 0.3333, 0.1248], ["Ga", 0.1667, 0.6667, 0.1667], ["Ga", 0.3333, 1.0, 0.1667], ["Ga", 0.1667, 0.1667, 0.1667], ["Ga", 0.3333, 0.5, 0.1667], ["Ga", 0.5, 0.8333, 0.1667], ["Ga", 0.5, 0.3333, 0.1667], ["Ga", 0.6667, 0.6667, 0.1667], ["Ga", 0.8333, 1.0, 0.1667], ["Ga", 0.6667, 0.1667, 0.1667], ["Ga", 0.8333, 0.5, 0.1667], ["Ga", 0.0, 0.8333, 0.1667], ["Ga", 1.0, 0.3333, 0.1667], ["N", 0.0, 0.5, 0.1803], ["N", 0.1667, 0.8333, 0.1803], ["N", 0.0, 0.0, 0.1803], ["N", 0.1667, 0.3333, 0.1803], ["N", 0.3333, 0.6667, 0.1803], ["N", 0.3333, 0.1667, 0.1803], ["N", 0.5, 0.5, 0.1803], ["N", 0.6667, 0.8333, 0.1803], ["N", 0.5, 0.0, 0.1803], ["N", 0.6667, 0.3333, 0.1803], ["N", 0.8333, 0.6667, 0.1803], ["N", 0.8333, 0.1667, 0.1803], ["Ga", 0.0, 0.5, 0.2222], ["Ga", 0.1667, 0.8333, 0.2222], ["Ga", 0.0, 0.0, 0.2222], ["Ga", 0.1667, 0.3333, 0.2222], ["Ga", 0.3333, 0.6667, 0.2222], ["Ga", 0.3333, 0.1667, 0.2222], ["Ga", 0.5, 0.5, 0.2222], ["Ga", 0.6667, 0.8333, 0.2222], ["Ga", 0.5, 0.0, 0.2222], ["Ga", 0.6667, 0.3333, 0.2222], ["Ga", 0.8333, 0.6667, 0.2222], ["Ga", 0.8333, 0.1667, 0.2222], ["N", 0.1667, 0.6667, 0.2359], ["N", 0.3333, 1.0, 0.2359], ["N", 0.1667, 0.1667, 0.2359], ["N", 0.3333, 0.5, 0.2359], ["N", 0.5, 0.8333, 0.2359], ["N", 0.5, 0.3333, 0.2359], ["N", 0.6667, 0.6667, 0.2359], ["N", 0.8333, 1.0, 0.2359], ["N", 0.6667, 0.1667, 0.2359], ["N", 0.8333, 0.5, 0.2359], ["N", 0.0, 0.8333, 0.2359], ["N", 1.0, 0.3333, 0.2359], ["H", 0.3333, 1.0, 0.2577], ["H", 0.1667, 0.1667, 0.2577], ["H", 0.3333, 0.5, 0.2577], ["H", 0.5, 0.8333, 0.2577], ["H", 0.6667, 0.6667, 0.2577], ["H", 0.6667, 0.1667, 0.2577], ["H", 0.8333, 0.5, 0.2577], ["H", 0.0, 0.8333, 0.2577], ["H", 1.0, 0.3333, 0.2577], ["O", 0.6896, 0.7821, 0.6397], ["O", 0.5437, 0.5039, 0.6409], ["O", 0.9847, 0.7682, 0.9158], ["O", 0.6682, 0.1627, 0.8555], ["O", 0.0639, 0.861, 0.8599], ["Nd", 0.4736, 0.4933, 0.8283], ["Nd", 0.0971, 0.6016, 0.9065], ["Be", 0.7018, 0.7184, 0.8811], ["O", 0.4893, 0.5522, 0.7652], ["O", 0.3164, 0.6685, 0.6453], ["O", 0.229, 0.1185, 0.8804], ["O", 0.6351, 0.6727, 0.9116], ["Be", 0.1637, 0.6775, 0.9654], ["Nd", 0.7393, 0.5385, 0.9256], ["O", 0.2296, 0.0462, 0.681], ["O", 0.0119, 0.9626, 0.9593], ["O", 0.4846, 0.8829, 0.862], ["Be", 0.8993, 0.9918, 0.7169], ["O", 0.7816, 0.3428, 0.7999], ["O", 0.9196, 0.8651, 0.7171], ["O", 0.7001, 0.8154, 0.7805], ["O", 0.2334, 0.4415, 0.8226], ["Nd", 0.518, 0.7019, 0.6764], ["O", 0.5897, 0.794, 0.9617], ["Nd", 0.5632, 0.9315, 0.738], ["O", 0.4847, 0.2728, 0.6794], ["O", 0.5133, 0.4625, 0.9589], ["O", 0.3629, 0.18, 0.962], ["Nd", 0.1898, 0.7849, 0.8292], ["O", 0.7949, 0.6394, 0.8731], ["Be", 0.7585, 0.7354, 0.7182], ["Be", 0.1208, 0.4535, 0.8402], ["Be", 0.8495, 0.913, 0.7678], ["O", 0.3616, 0.0299, 0.8265], ["Be", 0.4829, 0.6223, 0.7341], ["O", 0.9505, 0.4702, 0.6358], ["O", 0.6321, 0.7658, 0.7227], ["Be", 0.3446, 0.1652, 0.6649], ["Nd", 0.4112, 0.5744, 0.933], ["O", 0.3819, 0.6924, 0.7366], ["Nd", 0.9187, 0.2585, 0.7333], ["O", 0.2054, 0.103, 0.7434], ["Be", 0.3615, 0.1406, 0.7454], ["Nd", 0.1254, 0.1833, 0.7921], ["Be", 0.9089, 0.3192, 0.8054], ["O", 0.9628, 0.3302, 0.8368], ["Be", 0.0003, 0.8013, 0.95], ["O", 0.1285, 0.6937, 0.7782], ["O", 0.1814, 0.4592, 0.9117], ["Nd", 0.6981, 0.1863, 0.9331], ["Be", 0.4007, 0.3815, 0.7649], ["O", 0.7498, 0.6305, 0.745], ["Nd", 0.6805, 0.1743, 0.6707], ["O", 0.177, 0.3184, 0.9564], ["Be", 0.1158, 0.0224, 0.8595], ["Nd", 0.6387, 0.4405, 0.711], ["O", 0.1432, 0.814, 0.6389], ["Be", 0.6977, 0.6381, 0.65], ["O", 0.8269, 0.1293, 0.9603], ["O", 0.9978, 0.0283, 0.6396], ["O", 0.8613, 0.4261, 0.9011], ["O", 0.534, 0.9251, 0.6908], ["Be", 0.503, 0.3062, 0.9501], ["Nd", 0.794, 0.9098, 0.9337], ["O", 0.9743, 0.9088, 0.7819], ["O", 0.0346, 0.0667, 0.8381], ["Nd", 0.9839, 0.8466, 0.6688], ["Be", 0.6082, 0.0128, 0.846], ["O", 0.6002, 0.7069, 0.8549], ["Be", 0.5202, 0.3473, 0.6473], ["O", 0.6581, 0.3349, 0.9622], ["O", 0.553, 0.3367, 0.8428], ["O", 0.4596, 0.7339, 0.8116], ["O", 0.3901, 0.0215, 0.753], ["Nd", 0.8908, 0.1227, 0.8687], ["Be", 0.9389, 0.7911, 0.8854], ["O", 0.6897, 0.5876, 0.8011], ["O", 0.8511, 0.8815, 0.8826], ["Nd", 0.1248, 0.8693, 0.7445], ["O", 0.1006, 0.3871, 0.7024], ["Be", 0.097, 0.3224, 0.9288], ["O", 0.1126, 0.7517, 0.7004], ["O", 0.9995, 0.3246, 0.7801], ["O", 0.0086, 0.1804, 0.9123], ["O", 0.828, 0.6295, 0.6379], ["O", 0.6835, 0.958, 0.8258], ["Nd", 0.1887, 0.1254, 0.9298], ["Be", 0.6529, 0.6442, 0.7723], ["Nd", 0.8537, 0.8047, 0.8291], ["O", 0.8459, 0.6958, 0.9625], ["O", 0.3707, 0.2988, 0.7959], ["O", 0.8395, 0.1495, 0.6408], ["O", 0.6845, 0.0021, 0.9021], ["Be", 0.4617, 0.8393, 0.9499], ["O", 0.4296, 0.7937, 0.9165], ["Be", 0.5255, 0.787, 0.8436], ["O", 0.7253, 0.6595, 0.6849], ["Nd", 0.2457, 0.2872, 0.7094], ["Nd", 0.2609, 0.5665, 0.7762], ["O", 0.825, 0.4396, 0.6825], ["Nd", 0.3223, 0.893, 0.6714], ["Nd", 0.4483, 0.1479, 0.8729], ["O", 0.316, 0.6984, 0.9638], ["O", 0.1317, 0.5845, 0.856], ["O", 0.4955, 0.031, 0.6391], ["Be", 0.9188, 0.0874, 0.6572], ["O", 0.1403, 0.8054, 0.9625], ["O", 0.4439, 0.5054, 0.7077], ["Nd", 0.5157, 0.2001, 0.7985], ["O", 0.3631, 0.2288, 0.6353], ["O", 0.6642, 0.3478, 0.6368], ["Be", 0.5324, 0.8863, 0.8941], ["O", 0.2421, 0.3555, 0.7553], ["Nd", 0.8061, 0.4337, 0.8525], ["Be", 0.6136, 0.8395, 0.8031], ["Nd", 0.8739, 0.5651, 0.7796], ["O", 0.0331, 0.5318, 0.9595], ["O", 0.9195, 0.0842, 0.6908], ["O", 0.4659, 0.2998, 0.7462], ["O", 0.6971, 0.1836, 0.7225], ["O", 0.8658, 0.0332, 0.747], ["O", 0.5211, 0.2862, 0.9155], ["Be", 0.8163, 0.4761, 0.6484], ["O", 0.5108, 0.9927, 0.9597], ["Nd", 0.0794, 0.5465, 0.6764], ["O", 0.9432, 0.6462, 0.8225]]}, "structure_after_r2scan": {"lattice_angstrom": [[9.567, 5.524, 0.0], [-9.567, 5.524, 0.0], [0.0, 0.0, 46.753]], "sites_fractional": [["Ga", 0.9949, 0.4982, 0.5993], ["Ga", 0.1612, 0.8285, 0.601], ["Ga", 0.9967, 0.0016, 0.6014], ["Ga", 0.1695, 0.3341, 0.5936], ["Ga", 0.3311, 0.671, 0.6062], ["Ga", 0.3364, 0.1707, 0.5992], ["Ga", 0.5069, 0.5021, 0.6018], ["Ga", 0.669, 0.8285, 0.6023], ["Ga", 0.5016, 0.0063, 0.6014], ["Ga", 0.6665, 0.3349, 0.5991], ["Ga", 0.8341, 0.6636, 0.599], ["Ga", 0.8344, 0.1631, 0.6023], ["N", 0.1671, 0.6636, 0.5873], ["N", 0.33, 0.999, 0.5872], ["N", 0.1654, 0.1651, 0.5861], ["N", 0.3375, 0.5054, 0.5895], ["N", 0.5, 0.8336, 0.5896], ["N", 0.5018, 0.3365, 0.5851], ["N", 0.6677, 0.6653, 0.5857], ["N", 0.8303, 0.9979, 0.5869], ["N", 0.6719, 0.1694, 0.5871], ["N", 0.832, 0.4991, 0.5845], ["N", 0.9986, 0.8359, 0.587], ["N", 0.9998, 0.3307, 0.5869], ["Ga", 0.1677, 0.6666, 0.5454], ["Ga", 0.3329, 0.9994, 0.5452], ["Ga", 0.1662, 0.1644, 0.544], ["Ga", 0.3367, 0.5038, 0.5451], ["Ga", 0.5001, 0.8333, 0.5465], ["Ga", 0.5009, 0.3345, 0.5443], ["Ga", 0.6671, 0.6668, 0.5447], ["Ga", 0.8323, 0.9992, 0.5453], ["Ga", 0.6675, 0.167, 0.5451], ["Ga", 0.8326, 0.5, 0.5438], ["Ga", 0.9998, 0.8337, 0.5451], ["Ga", 0.9978, 0.3326, 0.5443], ["N", 0.0, 0.5, 0.5309], ["N", 0.1667, 0.8333, 0.5309], ["N", 0.0, 0.0, 0.5309], ["N", 0.1667, 0.3333, 0.5309], ["N", 0.3333, 0.6667, 0.5309], ["N", 0.3333, 0.1667, 0.5309], ["N", 0.5, 0.5, 0.5309], ["N", 0.6667, 0.8333, 0.5309], ["N", 0.5, 0.0, 0.5309], ["N", 0.6667, 0.3333, 0.5309], ["N", 0.8333, 0.6667, 0.5309], ["N", 0.8333, 0.1667, 0.5309], ["Ga", 0.0, 0.5, 0.489], ["Ga", 0.1667, 0.8333, 0.489], ["Ga", 0.0, 0.0, 0.489], ["Ga", 0.1667, 0.3333, 0.489], ["Ga", 0.3333, 0.6667, 0.489], ["Ga", 0.3333, 0.1667, 0.489], ["Ga", 0.5, 0.5, 0.489], ["Ga", 0.6667, 0.8333, 0.489], ["Ga", 0.5, 0.0, 0.489], ["Ga", 0.6667, 0.3333, 0.489], ["Ga", 0.8333, 0.6667, 0.489], ["Ga", 0.8333, 0.1667, 0.489], ["N", 0.1667, 0.6667, 0.4753], ["N", 0.3333, 1.0, 0.4753], ["N", 0.1667, 0.1667, 0.4753], ["N", 0.3333, 0.5, 0.4753], ["N", 0.5, 0.8333, 0.4753], ["N", 0.5, 0.3333, 0.4753], ["N", 0.6667, 0.6667, 0.4753], ["N", 0.8333, 1.0, 0.4753], ["N", 0.6667, 0.1667, 0.4753], ["N", 0.8333, 0.5, 0.4753], ["N", 0.0, 0.8333, 0.4753], ["N", 1.0, 0.3333, 0.4753], ["Ga", 0.1667, 0.6667, 0.4335], ["Ga", 0.3333, 1.0, 0.4335], ["Ga", 0.1667, 0.1667, 0.4335], ["Ga", 0.3333, 0.5, 0.4335], ["Ga", 0.5, 0.8333, 0.4335], ["Ga", 0.5, 0.3333, 0.4335], ["Ga", 0.6667, 0.6667, 0.4335], ["Ga", 0.8333, 1.0, 0.4335], ["Ga", 0.6667, 0.1667, 0.4335], ["Ga", 0.8333, 0.5, 0.4335], ["Ga", 0.0, 0.8333, 0.4335], ["Ga", 1.0, 0.3333, 0.4335], ["N", 0.0, 0.5, 0.4198], ["N", 0.1667, 0.8333, 0.4198], ["N", 0.0, 0.0, 0.4198], ["N", 0.1667, 0.3333, 0.4198], ["N", 0.3333, 0.6667, 0.4198], ["N", 0.3333, 0.1667, 0.4198], ["N", 0.5, 0.5, 0.4198], ["N", 0.6667, 0.8333, 0.4198], ["N", 0.5, 0.0, 0.4198], ["N", 0.6667, 0.3333, 0.4198], ["N", 0.8333, 0.6667, 0.4198], ["N", 0.8333, 0.1667, 0.4198], ["Ga", 0.0, 0.5, 0.3779], ["Ga", 0.1667, 0.8333, 0.3779], ["Ga", 0.0, 0.0, 0.3779], ["Ga", 0.1667, 0.3333, 0.3779], ["Ga", 0.3333, 0.6667, 0.3779], ["Ga", 0.3333, 0.1667, 0.3779], ["Ga", 0.5, 0.5, 0.3779], ["Ga", 0.6667, 0.8333, 0.3779], ["Ga", 0.5, 0.0, 0.3779], ["Ga", 0.6667, 0.3333, 0.3779], ["Ga", 0.8333, 0.6667, 0.3779], ["Ga", 0.8333, 0.1667, 0.3779], ["N", 0.1667, 0.6667, 0.3642], ["N", 0.3333, 1.0, 0.3642], ["N", 0.1667, 0.1667, 0.3642], ["N", 0.3333, 0.5, 0.3642], ["N", 0.5, 0.8333, 0.3642], ["N", 0.5, 0.3333, 0.3642], ["N", 0.6667, 0.6667, 0.3642], ["N", 0.8333, 1.0, 0.3642], ["N", 0.6667, 0.1667, 0.3642], ["N", 0.8333, 0.5, 0.3642], ["N", 0.0, 0.8333, 0.3642], ["N", 1.0, 0.3333, 0.3642], ["H", 0.3333, 1.0, 0.3424], ["H", 0.1667, 0.1667, 0.3424], ["H", 0.3333, 0.5, 0.3424], ["H", 0.5, 0.8333, 0.3424], ["H", 0.6667, 0.6667, 0.3424], ["H", 0.6667, 0.1667, 0.3424], ["H", 0.8333, 0.5, 0.3424], ["H", 0.0, 0.8333, 0.3424], ["H", 1.0, 0.3333, 0.3424], ["Ga", 0.9992, 0.499, 0.9982], ["Ga", 0.1655, 0.839, 0.0023], ["Ga", 0.9996, 0.9956, 0.9987], ["Ga", 0.1666, 0.3323, 0.9958], ["Ga", 0.3351, 0.6722, 0.003], ["Ga", 0.3372, 0.1698, 0.9999], ["Ga", 0.5042, 0.4961, 0.998], ["Ga", 0.6544, 0.8276, 0.9998], ["Ga", 0.5019, 0.0046, 0.9987], ["Ga", 0.668, 0.3359, 0.0009], ["Ga", 0.8337, 0.6691, 0.0005], ["Ga", 0.8321, 0.162, 0.9982], ["N", 0.164, 0.6671, 0.0144], ["N", 0.3353, 0.0029, 0.0136], ["N", 0.1653, 0.1665, 0.0119], ["N", 0.3348, 0.4997, 0.0112], ["N", 0.4987, 0.8388, 0.0154], ["N", 0.5012, 0.3343, 0.0147], ["N", 0.6637, 0.6652, 0.0132], ["N", 0.8307, 0.9937, 0.012], ["N", 0.6695, 0.1686, 0.0133], ["N", 0.8362, 0.5023, 0.0133], ["N", 0.9989, 0.8348, 0.0151], ["N", 0.0008, 0.3321, 0.0115], ["Ga", 0.1655, 0.6663, 0.0558], ["Ga", 0.3345, 0.0008, 0.0554], ["Ga", 0.1662, 0.1668, 0.0544], ["Ga", 0.3335, 0.4987, 0.0544], ["Ga", 0.5005, 0.835, 0.0562], ["Ga", 0.5002, 0.3338, 0.0557], ["Ga", 0.6658, 0.6662, 0.055], ["Ga", 0.8331, 0.999, 0.0545], ["Ga", 0.6671, 0.1667, 0.055], ["Ga", 0.8343, 0.5004, 0.0552], ["Ga", 0.9996, 0.8338, 0.0561], ["Ga", 0.0004, 0.3332, 0.0542], ["N", 0.0, 0.5, 0.0692], ["N", 0.1667, 0.8333, 0.0692], ["N", 0.0, 0.0, 0.0692], ["N", 0.1667, 0.3333, 0.0692], ["N", 0.3333, 0.6667, 0.0692], ["N", 0.3333, 0.1667, 0.0692], ["N", 0.5, 0.5, 0.0692], ["N", 0.6667, 0.8333, 0.0692], ["N", 0.5, 0.0, 0.0692], ["N", 0.6667, 0.3333, 0.0692], ["N", 0.8333, 0.6667, 0.0692], ["N", 0.8333, 0.1667, 0.0692], ["Ga", 0.0, 0.5, 0.1111], ["Ga", 0.1667, 0.8333, 0.1111], ["Ga", 0.0, 0.0, 0.1111], ["Ga", 0.1667, 0.3333, 0.1111], ["Ga", 0.3333, 0.6667, 0.1111], ["Ga", 0.3333, 0.1667, 0.1111], ["Ga", 0.5, 0.5, 0.1111], ["Ga", 0.6667, 0.8333, 0.1111], ["Ga", 0.5, 0.0, 0.1111], ["Ga", 0.6667, 0.3333, 0.1111], ["Ga", 0.8333, 0.6667, 0.1111], ["Ga", 0.8333, 0.1667, 0.1111], ["N", 0.1667, 0.6667, 0.1248], ["N", 0.3333, 1.0, 0.1248], ["N", 0.1667, 0.1667, 0.1248], ["N", 0.3333, 0.5, 0.1248], ["N", 0.5, 0.8333, 0.1248], ["N", 0.5, 0.3333, 0.1248], ["N", 0.6667, 0.6667, 0.1248], ["N", 0.8333, 1.0, 0.1248], ["N", 0.6667, 0.1667, 0.1248], ["N", 0.8333, 0.5, 0.1248], ["N", 0.0, 0.8333, 0.1248], ["N", 1.0, 0.3333, 0.1248], ["Ga", 0.1667, 0.6667, 0.1667], ["Ga", 0.3333, 1.0, 0.1667], ["Ga", 0.1667, 0.1667, 0.1667], ["Ga", 0.3333, 0.5, 0.1667], ["Ga", 0.5, 0.8333, 0.1667], ["Ga", 0.5, 0.3333, 0.1667], ["Ga", 0.6667, 0.6667, 0.1667], ["Ga", 0.8333, 1.0, 0.1667], ["Ga", 0.6667, 0.1667, 0.1667], ["Ga", 0.8333, 0.5, 0.1667], ["Ga", 0.0, 0.8333, 0.1667], ["Ga", 1.0, 0.3333, 0.1667], ["N", 0.0, 0.5, 0.1803], ["N", 0.1667, 0.8333, 0.1803], ["N", 0.0, 0.0, 0.1803], ["N", 0.1667, 0.3333, 0.1803], ["N", 0.3333, 0.6667, 0.1803], ["N", 0.3333, 0.1667, 0.1803], ["N", 0.5, 0.5, 0.1803], ["N", 0.6667, 0.8333, 0.1803], ["N", 0.5, 0.0, 0.1803], ["N", 0.6667, 0.3333, 0.1803], ["N", 0.8333, 0.6667, 0.1803], ["N", 0.8333, 0.1667, 0.1803], ["Ga", 0.0, 0.5, 0.2222], ["Ga", 0.1667, 0.8333, 0.2222], ["Ga", 0.0, 0.0, 0.2222], ["Ga", 0.1667, 0.3333, 0.2222], ["Ga", 0.3333, 0.6667, 0.2222], ["Ga", 0.3333, 0.1667, 0.2222], ["Ga", 0.5, 0.5, 0.2222], ["Ga", 0.6667, 0.8333, 0.2222], ["Ga", 0.5, 0.0, 0.2222], ["Ga", 0.6667, 0.3333, 0.2222], ["Ga", 0.8333, 0.6667, 0.2222], ["Ga", 0.8333, 0.1667, 0.2222], ["N", 0.1667, 0.6667, 0.2359], ["N", 0.3333, 1.0, 0.2359], ["N", 0.1667, 0.1667, 0.2359], ["N", 0.3333, 0.5, 0.2359], ["N", 0.5, 0.8333, 0.2359], ["N", 0.5, 0.3333, 0.2359], ["N", 0.6667, 0.6667, 0.2359], ["N", 0.8333, 1.0, 0.2359], ["N", 0.6667, 0.1667, 0.2359], ["N", 0.8333, 0.5, 0.2359], ["N", 0.0, 0.8333, 0.2359], ["N", 1.0, 0.3333, 0.2359], ["H", 0.3333, 1.0, 0.2577], ["H", 0.1667, 0.1667, 0.2577], ["H", 0.3333, 0.5, 0.2577], ["H", 0.5, 0.8333, 0.2577], ["H", 0.6667, 0.6667, 0.2577], ["H", 0.6667, 0.1667, 0.2577], ["H", 0.8333, 0.5, 0.2577], ["H", 0.0, 0.8333, 0.2577], ["H", 1.0, 0.3333, 0.2577], ["O", 0.6846, 0.7892, 0.6401], ["O", 0.5433, 0.5132, 0.6416], ["O", 0.9905, 0.7703, 0.9152], ["O", 0.6669, 0.186, 0.8588], ["O", 0.0669, 0.8793, 0.8594], ["Nd", 0.4911, 0.5351, 0.8247], ["Nd", 0.0838, 0.6004, 0.9058], ["Be", 0.7089, 0.7365, 0.8809], ["O", 0.497, 0.5795, 0.7677], ["O", 0.3221, 0.678, 0.6468], ["O", 0.2267, 0.1302, 0.8821], ["O", 0.6358, 0.6855, 0.9108], ["Be", 0.1701, 0.6862, 0.9637], ["Nd", 0.734, 0.5482, 0.9245], ["O", 0.2332, 0.0361, 0.678], ["O", 0.0074, 0.9667, 0.9582], ["O", 0.4873, 0.8994, 0.8622], ["Be", 0.9344, 0.0126, 0.7187], ["O", 0.7777, 0.3675, 0.8006], ["O", 0.9349, 0.8746, 0.7176], ["O", 0.7273, 0.8496, 0.7825], ["O", 0.2394, 0.4715, 0.822], ["Nd", 0.5316, 0.727, 0.6784], ["O", 0.596, 0.8065, 0.9615], ["Nd", 0.571, 0.9594, 0.7372], ["O", 0.467, 0.2934, 0.682], ["O", 0.5145, 0.474, 0.9581], ["O", 0.3616, 0.1897, 0.9611], ["Nd", 0.1942, 0.8078, 0.83], ["O", 0.8001, 0.6555, 0.873], ["Be", 0.7687, 0.7554, 0.719], ["Be", 0.1216, 0.4771, 0.84], ["Be", 0.8788, 0.9273, 0.7689], ["O", 0.3767, 0.0539, 0.8272], ["Be", 0.4987, 0.6536, 0.7357], ["O", 0.942, 0.4668, 0.6365], ["O", 0.6496, 0.7965, 0.7242], ["Be", 0.3405, 0.1712, 0.6656], ["Nd", 0.4153, 0.5916, 0.933], ["O", 0.397, 0.7211, 0.7369], ["Nd", 0.9434, 0.2696, 0.7336], ["O", 0.2305, 0.1247, 0.7363], ["Be", 0.382, 0.1679, 0.7434], ["Nd", 0.1321, 0.2542, 0.7999], ["Be", 0.908, 0.3492, 0.8044], ["O", 0.9682, 0.3432, 0.8349], ["Be", 0.0009, 0.8039, 0.9491], ["O", 0.1505, 0.7278, 0.7798], ["O", 0.1927, 0.4765, 0.9117], ["Nd", 0.6954, 0.1975, 0.9317], ["Be", 0.4025, 0.4043, 0.7661], ["O", 0.7501, 0.6433, 0.7451], ["Nd", 0.6908, 0.1848, 0.6704], ["O", 0.1782, 0.3245, 0.9558], ["Be", 0.114, 0.0395, 0.8603], ["Nd", 0.6421, 0.4638, 0.7107], ["O", 0.1353, 0.798, 0.6394], ["Be", 0.6978, 0.6511, 0.6503], ["O", 0.8239, 0.1397, 0.9593], ["O", 0.9952, 0.0213, 0.6406], ["O", 0.8548, 0.4344, 0.9011], ["O", 0.5382, 0.9429, 0.6903], ["Be", 0.5035, 0.3176, 0.9495], ["Nd", 0.7936, 0.9257, 0.933], ["O", 0.9788, 0.8767, 0.7805], ["O", 0.0342, 0.0867, 0.8385], ["Nd", 0.9914, 0.8473, 0.6699], ["Be", 0.6029, 0.0379, 0.847], ["O", 0.6188, 0.7362, 0.8535], ["Be", 0.5144, 0.3572, 0.6488], ["O", 0.6582, 0.3433, 0.9617], ["O", 0.5596, 0.3736, 0.8426], ["O", 0.4771, 0.7605, 0.8105], ["O", 0.4162, 0.0538, 0.7533], ["Nd", 0.8843, 0.1325, 0.8688], ["Be", 0.944, 0.8034, 0.8855], ["O", 0.7031, 0.6128, 0.8011], ["O", 0.86, 0.8984, 0.884], ["Nd", 0.1459, 0.8955, 0.7437], ["O", 0.1098, 0.4055, 0.7013], ["Be", 0.1041, 0.3372, 0.9277], ["O", 0.1227, 0.7588, 0.7009], ["O", 0.0067, 0.3753, 0.7787], ["O", 0.0096, 0.1966, 0.9111], ["O", 0.8272, 0.6378, 0.6387], ["O", 0.6863, 0.9865, 0.8272], ["Nd", 0.1827, 0.1358, 0.9303], ["Be", 0.6655, 0.6657, 0.7725], ["Nd", 0.8641, 0.818, 0.8293], ["O", 0.8483, 0.6955, 0.9618], ["O", 0.3683, 0.3253, 0.7974], ["O", 0.8428, 0.1502, 0.6422], ["O", 0.6883, 0.0159, 0.9021], ["Be", 0.4669, 0.852, 0.9497], ["O", 0.4368, 0.8061, 0.9169], ["Be", 0.5433, 0.8193, 0.8428], ["O", 0.73, 0.6792, 0.6853], ["Nd", 0.2658, 0.3208, 0.7103], ["Nd", 0.2761, 0.6047, 0.7758], ["O", 0.8243, 0.455, 0.6835], ["Nd", 0.3263, 0.8963, 0.6694], ["Nd", 0.4514, 0.1869, 0.8715], ["O", 0.323, 0.7092, 0.964], ["O", 0.1312, 0.6033, 0.8565], ["O", 0.5027, 0.0437, 0.6393], ["Be", 0.9272, 0.091, 0.6587], ["O", 0.1411, 0.81, 0.9626], ["O", 0.4604, 0.5366, 0.7098], ["Nd", 0.5163, 0.2319, 0.7983], ["O", 0.3626, 0.2352, 0.6358], ["O", 0.659, 0.3525, 0.6389], ["Be", 0.5344, 0.8999, 0.894], ["O", 0.246, 0.3809, 0.7561], ["Nd", 0.8031, 0.4526, 0.8517], ["Be", 0.6327, 0.8727, 0.803], ["Nd", 0.8916, 0.5987, 0.7799], ["O", 0.0428, 0.5387, 0.9593], ["O", 0.9422, 0.099, 0.6923], ["O", 0.4793, 0.3289, 0.7484], ["O", 0.7238, 0.1919, 0.7205], ["O", 0.9217, 0.0629, 0.75], ["O", 0.5279, 0.3053, 0.915], ["Be", 0.8133, 0.4829, 0.6494], ["O", 0.5131, 0.0045, 0.9593], ["Nd", 0.0772, 0.5579, 0.6759], ["O", 0.9496, 0.6601, 0.824]]}, "definitions": "The barrier for holes is the channel's valence edge less the insulator's, and that for electrons is the insulator's conduction edge less the channel's. By our own rule, the glass's valence edge passes over one filled level for every 20 anions, which in oxides usually puts it 0.2 to 0.7 eV under the highest, and with nitrogen can put it further. Its conduction edge passes over up to as many empty levels that are spread over fewer than ten atoms.", "run_times": ["r²SCAN and HSE06 on the channel's crystal in our DFT code (4 atoms): 11 s on 16 vCPUs (Intel Xeon).", "melt, quench and vibrations of the glass with PET-MAD, 6 runs (117 atoms): 1,978 to 2,668 s each on 4 vCPUs (AMD EPYC).", "r²SCAN relaxation of the glass in our DFT code, 6 runs (117 atoms): 189 to 383 s each on 16 vCPUs (AMD EPYC, Intel Xeon).", "levels of the glass in our DFT code, once with HSE06 and twice with dielectric-dependent PBE0, 6 runs (117 atoms): 188 to 441 s each on 16 vCPUs (AMD EPYC, Intel Xeon).", "melt and quench of the insulator on the channel with PET-MAD, 10 runs (294 atoms): 1,024 to 3,046 s each on 16 vCPUs (AMD EPYC).", "r²SCAN relaxation of the stack in our DFT code, 10 runs (384 atoms): 385 to 905 s each on 16 vCPUs (AMD EPYC, Intel Xeon)."]}